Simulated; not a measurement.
{"formula": "CdSnGeAsP", "space_group": "P1", "property": "Mössbauer parameters", "of": {"nucleus": "119Sn"}, "method": {"name": "r²SCAN", "program": "dft", "known_error": "In our tests its isomer shifts missed 27 measured ones by 0.12 mm/s on average, and its splittings were typically a quarter off, and too large for tin(II)."}, "notes": ["The parameters are for atoms at rest. Velocities are for the γ ray of 23.87 keV. The splitting has the sign of eQVzz, for the excited level's tabulated quadrupole moment Q of −132 mb (Stone, IAEA, INDC(NDS)-0833, 2021).", "The isomer shift is against CaSnO₃ or SnO₂, from the density at the nucleus by a straight line that is fitted to the measured shifts of 27 sites. How well it ranks similar crystals hasn't been tested.", "Spin–orbit coupling is left out, which can move the gradients at and beside Sn. In our tests it moved some heavy elements' by next to nothing, and Bi's in Bi₂Se₃ by over half."], "caution": "The crystal's structure or ground state is in some doubt; see the notes after the results.", "values": {"sites": {"Sn": {"isomer_shift_mm_per_s": 2.2, "quadrupole_splitting_mm_per_s": 1.27, "Vzz_1e21_V_per_m2": -15.2, "asymmetry": 0.22, "Vzz_axis": "at 63° to its shortest bond (to P)"}}}, "structure": {"cell": {"a": 3.906, "b": 5.083, "c": 6.59, "alpha": 112.63, "beta": 90.16, "gamma": 91.12}, "sites": [["Cd", "1a", 0, 0, 0], ["Sn", "1a", 0.7587, 0.5155, 0.3243], ["Ge", "1a", 0.255, 0.2262, 0.7184], ["As", "1a", 0.2666, 0.8696, 0.3354], ["P", "1a", 0.7656, 0.5148, 0.7161]], "relaxed_in": "r²SCAN", "starting_structure": "a calculated one from the Alexandria database"}, "ground_state": {"method": "r²SCAN", "program": "dft", "energy_above_hull_meV_per_atom": 99, "magnetic_order": "none"}, "notes_on_the_results": {"notes": ["By Löwdin's projections, Sn's valence shell holds 1.54 s and 2.46 p electrons, of which the p orbital along the axis of Vzz holds 1.05 electrons, and the two across it 0.70 each on average. These counts move charge from anions to cations, so they compare only between sites with like neighbours, and to about 0.03 electron. In our tests such counts followed large changes of a gradient, but not always those of about 10%. In a few test crystals an s electron was worth about +3.6 mm/s of shift, and a p electron −0.4.", "The remaining notes are on the crystal's structure and ground state.", "The ground state's bands, in r²SCAN, touch or overlap only slightly, and that functional can close a real gap."]}, "run_times": {"this_property": ["r²SCAN single point with electric field gradients, 2 runs (5 atoms): 29 s (1,584 k-points) and 54 s (3,630 k-points) on 16 vCPUs (AMD EPYC).", "r²SCAN single point (5 atoms, 756 k-points): 21 s on 16 vCPUs (AMD EPYC).", "Together these used 28 vCPU-minutes."]}}